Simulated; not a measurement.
{"formula": "Hg3AsS4Cl", "space_group": "P6_3mc", "property": "relaxed structure and ground state", "method": {"name": "AM05", "program": "VASP 6.6.1", "in_general": "The crystal is relaxed with density functional theory in VASP, a plane-wave PAW code, using AM05, a GGA functional, with spin. DFT starts from a learned potential's guess (PET-MAD or PET-OMat) where that lies near the starting structure, and from the starting structure too where the guess goes far. A few collinear magnetic orders are tried wherever a moment survives, and the relaxation keeps the starting symmetry unless such an order lowers it. All this is at 0 K, for perfectly ordered crystals, without zero-point energy, spin–orbit coupling, a Hubbard U or long-range dispersion forces. VASP gives the energies, forces and stresses, and our own optimiser moves the atoms and the cell, with the stress corrected for the finite cutoff."}, "values": {"volume_Å3_per_atom": 26.14, "density_g_per_cm3": 5.93, "band_gap_eV": 1.71, "least_direct_gap_eV": 1.89, "magnetic_order": "none"}, "structure": {"cell": {"a": 7.435, "c": 9.828}, "sites": [["Hg", "6c", 0.4983, 0.5017, 0], ["As", "2a", 0, 0, 0.0081], ["S", "2b", "1/3", "2/3", 0.1242], ["S", "6c", 0.1503, 0.8497, 0.3856], ["Cl", "2b", "1/3", "2/3", 0.6901]], "relaxed_in": "AM05", "starting_structure": "a measured one from the Crystallography Open Database", "before_relaxation": {"space_group": "P6_3mc", "cell": {"a": 7.431, "c": 9.003}, "sites": [["Hg", "6c", 0.4959, 0.5041, 0], ["As", "2a", 0, 0, 0.0227], ["S", "2b", "1/3", "2/3", 0.1387], ["S", "6c", 0.1486, 0.8514, 0.3859], ["Cl", "2b", "1/3", "2/3", 0.7193]]}}, "measured": ["Measured at an unlisted temperature: a = 7.431 Å and c = 9.003 Å (Inorganic Chemistry, 2000; COD 4321633). The relaxed volume is 9.3% larger. In the measured cell, the relaxed fractional coordinates put every atom within 0.21 Å of its measured place."], "notes_on_the_results": {"notes": ["Relaxed Hg₃AsS₄Cl: space group P6_3mc, 18 atoms in the primitive cell, 26.14 Å³ per atom, 5.93 g/cm³", "Neighbours: Hg has 3 S (1 at 2.45 and 2 at 2.53 Å) and 1 Cl at 2.86 Å [HgS₃Cl, with angles of 90, 107, 109 and 124°]. As has 3 S at 2.28 Å [AsS₃ trigonal pyramid]. S1 has 3 Hg at 2.45 Å. S2 has 1 As at 2.28 Å and 2 Hg at 2.53 Å. Cl has 3 Hg at 2.86 Å. The shortest Hg–Hg distance is 3.68 Å.", "The strongest bonds, judged by their lengths, form layers, and the shortest contact between those is S–S at 3.49 Å.", "Elemental S couldn't be calculated in AM05, so there is no formation energy.", "Elemental Cl couldn't be calculated in AM05, so there is no formation energy.", "Magnetism: no moments survive from a start with parallel spins.", "Band gap (AM05): 1.71 eV, indirect, from K to a point near k = (0, 0, 0.2). The least direct gap is 1.89 eV, at a point near k = (0, 0, 0.2). Here k is in the reciprocal axes of the conventional cell."]}, "run_times": {"this_calculation": ["The learned potential PET-MAD, first guess at the structure, which DFT may not use (18 atoms): 10 s on 4 vCPUs (AMD EPYC).", "VASP, AM05 single point (18 atoms, 18 k-points, spin-polarised, light settings): 92 s on 32 vCPUs (AMD EPYC).", "The learned potential PET-OMat, finite-difference Hessian to precondition DFT's relaxation, 3 runs (18 atoms): 7 to 14 s each on 4 vCPUs (AMD EPYC), summing to 33 s.", "VASP, AM05 relaxation, 3 runs (18 atoms): from 2.9 min (18 k-points, 3 steps) to 4.8 min (18 k-points, 8 steps) on 32 vCPUs, summing to 11 min.", "VASP, AM05 single point with band energies (18 atoms, 3×3×3 k-mesh, bands at 44 k-points): 2.8 min on 32 vCPUs (Intel Xeon).", "Together these used 8.5 vCPU-hours."]}}